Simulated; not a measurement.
{"formula": "BaAs2Te4", "space_group": "Fdd2", "property": "relaxed structure and formation energy", "method": {"name": "r²SCAN+rVV10", "program": "dft"}, "notes": ["A learned potential took the relaxation's first steps, and DFT finished it. No distortion of lower symmetry was looked for, except any that an order of spins or orbitals brings, so the crystal may be unstable against one.", "The values with spin–orbit coupling rest on a further run, with no atom moved. All the others leave it out.", "The hull is built from a list of measured and predicted phases of these elements, in the same method. Most of those were relaxed by a learned potential and then loosely by DFT, which in a few left the potential's cell as it was.", "A label such as Te1 counts that element's sites, in the structure's order.", "The formation energy is relative to bcc Ba, grey As and trigonal Te.", "Our list of phases has no other structure of this formula, so none was compared."], "caution": "Some of these results are doubtful; see the notes after them.", "values": {"formation_energy_eV_per_atom": -0.534, "energy_above_hull_meV_per_atom": 87, "cohesive_energy_eV_per_atom": 3.16, "band_gap_eV": 0.5, "gap_is_direct": false, "least_direct_gap_eV": 0.78, "density_g_per_cm3": 5.7, "volume_Å3_per_atom": 33.2, "magnetic_order": "none", "formation_energy_with_spin_orbit_eV_per_atom": -0.532, "band_gap_with_spin_orbit_eV": 0.5, "least_direct_gap_with_spin_orbit_eV": 0.74, "dimensions_of_bonding": 3, "is_polar": true, "nearest_neighbours_Å": {"As–Te": 2.59, "Ba–Te": 3.51}, "neighbours": {"Ba": "10 Te at 3.51 to 4.27 Å and 2 As at 3.73 Å", "As": "3 Te (1 at 2.59, 1 at 2.65 and 1 at 2.66 Å) and 1 Ba at 3.73 Å", "Te1": "2 As at 2.65 and 2.66 Å (100° apart) and 2 Ba at 3.51 and 3.52 Å", "Te2": "1 As at 2.59 Å and 3 Ba (1 at 3.75, 1 at 3.85 and 1 at 4.27 Å)"}, "lowest_mixture_of_other_formulas": [{"formula": "BaTe3", "space_group": "P-42_1m", "share_of_atoms": 0.571, "formation_energy_eV_per_atom": -1.085, "structure_is_from": "the Materials Project"}, {"formula": "As2Te3", "space_group": "C2/m", "share_of_atoms": 0.238, "formation_energy_eV_per_atom": -0.007, "structure_is_from": "the Materials Project"}, {"formula": "As", "share_of_atoms": 0.191}], "energy_above_that_mixture_meV_per_atom": 87}, "structure": {"cell": {"a": 12.512, "b": 23.564, "c": 6.306}, "sites": [["Ba", "8a", 0, 0, 0], ["As", "16b", 0.1534, 0.0809, 0.592], ["Te", "16b", 0.0917, 0.1272, 0.2281], ["Te", "16b", 0.0878, 0.2235, 0.7593]], "relaxed_in": "r²SCAN+rVV10", "before_relaxation": {"source": "a calculated one from the Alexandria database", "space_group": "Fdd2", "cell": {"a": 10.808, "b": 22.223, "c": 8.697}, "sites": [["Ba", "8a", 0, 0, 0], ["As", "16b", 0.0956, 0.0853, 0.6011], ["Te", "16b", 0.0638, 0.1048, 0.2997], ["Te", "16b", 0.0703, 0.2262, 0.895]]}}, "notes_on_the_results": {"notes": ["With a gap as narrow as this crystal's, r²SCAN+rVV10 can put the wrong valley lowest, as it does in Ge.", "The crystal's relaxation moved far from the starting structure.", "No moments survive from a start with parallel spins.", "The band gap is indirect, from a point near k = (0, 0, 0.64) to the zone-boundary point k = (0.5, 0.5, 0.5). The least direct gap lies at the zone-boundary point k = (0.5, 0.5, 0.5). Here k is in the reciprocal axes of the conventional cell.", "In r²SCAN+rVV10, a gap as narrow as this crystal's is often half the real one, or less."], "on_the_method": {"known_error": "On compounds with a large volume per atom in our tests, it missed measured formation enthalpies by 0.06 eV per atom and volumes by 1.7% on average. Its competing phases and elements may have used any of our builds. Put on one zero, their energies agreed within 0.13 meV per atom in nine of ten, but about one magnetic run in fifty ended in another state."}}, "run_times": {"relaxation_and_ground_state": ["The learned potential PET-MAD, first guess at the structure, which DFT may not use (14 atoms): 12 s on 4 vCPUs (AMD EPYC).", "r²SCAN+rVV10 single point, 2 runs (14 atoms): 15 s (32 k-points) and 32 s (25 k-points, spin-polarised) on 4 vCPUs (AMD EPYC).", "r²SCAN+rVV10 single point (14 atoms, 96 k-points): 12 s on 16 vCPUs (AMD EPYC).", "r²SCAN+rVV10 relaxation, 2 runs (14 atoms): 20 s (48 k-points, 6 steps) and 47 s (25 k-points, 24 steps) on 16 vCPUs.", "r²SCAN+rVV10 single point with band energies, 2 runs (14 atoms, 48 k-points): 22 s (bands at 66 k-points) and 25 s (bands at 75 k-points) on 16 vCPUs (AMD EPYC).", "r²SCAN+rVV10+SOC single point with band energies (14 atoms, 32 k-points, bands at 12 k-points): 24 s on 16 vCPUs (AMD EPYC).", "Together these used 44 vCPU-minutes."]}}